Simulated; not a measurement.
{"formula": "TiGeO4", "space_group": "I-4m2", "property": "Pockels effect", "method": {"name": "r²SCAN perturbation theory for χ⁽²⁾, the Raman tensors, the Born charges and the vibrations at Γ, in a clamped cell at 0 K and at low optical frequency", "program": "The DFT code, with our own scripts for combining those by Veithen, Gonze and Ghosez's formula", "known_error": "In our tests on ten bulk crystals with gaps over 1.5 eV in r²SCAN, a main entry was typically 16% from the measured one and 0.6 to 1.3 times it, but three or four times off against films of AlN and GaN, and other entries were rougher."}, "notes": ["r is in Voigt's notation, with x, y and z along a, b and c. Symmetry gives the entries that aren't listed, and all change sign in the inverted crystal.", "Each largest value is over all polarisations of the light and directions of the field. The field's sense, which isn't given, is the one that makes r positive, and its parts' signs follow that.", "A field E changes the refractive index n by −n³rE/2.", "The remaining notes are on the crystal's structure and ground state.", "The gap in r²SCAN is typically 20 to 30% too narrow, by our tests."], "structure": {"cell": {"a": 3.702, "c": 9.611}, "sites": [["Ti", "2a", 0, 0, 0], ["Ge", "2c", 0, 0.5, 0.25], ["O", "4e", 0, 0, 0.2089], ["O", "4f", 0, 0.5, 0.0539]], "relaxed_in": "r²SCAN", "starting_structure": "a calculated one from the Alexandria database"}, "values": {"largest_r_pm_per_V": 7.95, "largest_n3r_pm_per_V": 85.5, "largest_n3r_over_the_permittivity_along_the_field_pm_per_V": 4.97, "of_the_largest_r": {"light_polarised": "at θ = 47° from z and φ = 0° from x", "field": "at θ = 73° from z and φ = 0° from x", "electrons_part_pm_per_V": 1.75, "ions_part_pm_per_V": 6.2, "clamped_permittivity_along_the_field": 17.8, "vibrations_that_give_most": [{"frequency_cm-1": 522, "part_pm_per_V": 2.5, "kinetic_energy": "91% on O"}, {"frequency_cm-1": 322, "part_pm_per_V": 2.38, "kinetic_energy": "74% on O, 14% on Ti and 12% on Ge"}, {"frequency_cm-1": 195, "part_pm_per_V": 0.64, "kinetic_energy": "43% on Ti, 38% on Ge and 20% on O"}]}, "of_the_largest_n3r_over_the_permittivity": {"light_polarised": "at θ = 51° from z and φ = 0° from x", "field": "at θ = 52° from z and φ = 0° from x", "refractive_index": 2.205, "r_pm_per_V": 7.48, "electrons_part_pm_per_V": 1.81, "ions_part_pm_per_V": 5.67, "clamped_permittivity_along_the_field": 16.1, "vibrations_that_give_most": [{"frequency_cm-1": 522, "part_pm_per_V": 2.02, "kinetic_energy": "91% on O"}, {"frequency_cm-1": 322, "part_pm_per_V": 1.92, "kinetic_energy": "74% on O, 14% on Ti and 12% on Ge"}]}, "r_pm_per_V": {"r51": 7.63, "r13": 4.3}, "electrons_parts_pm_per_V": {"r51": 1.57, "r13": 1.6}, "ions_parts_pm_per_V": {"r51": 6.06, "r13": 2.7}, "refractive_indices_for_light_polarised": {"across c": 2.196, "along c": 2.22}}, "ground_state": {"method": "r²SCAN", "program": "dft", "energy_above_hull_meV_per_atom": 57, "magnetic_order": "none"}, "notes_on_the_results": {"notes": ["The electrons' response keeps r²SCAN's own gap, which is about 2.9 eV on its k-mesh, though a mesh can miss the band edges. The cell is clamped, as above its acoustic resonances, so the part that a piezoelectric strain adds is left out.", "The product n³r is largest for about the same light and field as r."]}, "run_times": {"this_property": ["r²SCAN DFPT Raman tensors and χ⁽²⁾ with their ground state (6 atoms, 5×5×5 k-mesh, 6×6×6 k-mesh for the density and further k-points of its own for the field's response): 17 s on 16 vCPUs (AMD EPYC).", "r²SCAN DFPT Γ-point phonons, permittivity and Born charges with their ground state (6 atoms, 147 k-points, further k-points of its own for the field's response): 23 s on 4 vCPUs (AMD EPYC).", "Together these used 6.1 vCPU-minutes."]}}